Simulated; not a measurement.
{"film": "NiSi", "face": "NiSi(010)", "precursor": "Ni(CH2CHCH2)Cp", "co_reactants": ["SiH4", "H2"], "abbreviations": {"CpH": "cyclopentadiene, C5H6", "Cp": "cyclopentadienyl, C5H5"}, "about": "A calculated cycle of thermal atomic layer deposition (ALD), in growth on one face of the film itself, so it says nothing of nucleation on another material. Its values are calculated, and use a measurement only where they say so. The precursor and the process may never have been tried, and volatility wasn't calculated. * marks an adsorbed species, (g) a gas and (s) a solid. Formulas show which atoms are joined, and no multiple bonds.", "caveat": "In rev-vdW-DF2's tests of this slab with Cl, CO and an adatom, a finer k-mesh than the energies' moved an energy of adsorption by up to 0.01 eV (0.9%), a wider cell (where the site was the same) by 0.05 eV (3.9%), and more held layers by 0.03 eV (2.3%), where the percentages are of those energies' mean size. Large adsorbates in the wide cell also shift the top atoms sideways, by up to 0.5 Å, which those tests don't cover. ", "series": ["Thermal ALD on NiSi(010) with SiH4 and then H2, in which the metal's precursor changes", "Thermal ALD on NiSi(010) from Ni(CH2CHCH2)Cp, in which the co-reactant changes", "Thermal ALD from Ni(CH2CHCH2)Cp and SiH4 and then H2, in which the film or its face changes"], "conditions": "Ni(CH2CHCH2)Cp at 10 Pa for 2 s, then SiH4 at 100 Pa for 10 s, then H2 at 100 Pa for 10 s, each followed by 5 s in vacuum.", "method": {"slab": "The slab was cut from the crystal at rev-vdW-DF2's lattice (a = 5.156, b = 3.364, c = 5.600 Å), and is 6.7 Å thick, with its lowest 40% of atoms held and Ni and Si outermost. In rev-vdW-DF2 its surface energy is 16% above that of the lowest face that was tried, (111), at chemical potentials midway between those of the film's equilibria with its two neighbouring solids.", "dft": "Plane-wave PAW DFT in our DFT code. Each adsorbed fragment and each step was calculated alone on a slab about 11 to 14 Å wide. Learned potentials proposed poses and paths, and rev-vdW-DF2 gave the structures and the adsorbates' harmonic vibrations. r²SCAN+rVV10, optB88-vdW and RPBE are single points on those. optB88-vdW is close kin to rev-vdW-DF2, so their agreement shows little. RPBE has no dispersion, and can leave a molecule unbound on those structures, which acts as a false barrier to its landing, so its kinetics means little for bulky precursors.", "network": "The steps were listed by rule: the loss of each ligand, the scissions of small fragments, chosen transfers of H and of ligands, and the ways to volatile products. A step outside that list may be faster. A metal complex or silane that any of our cycles doses is taken only in the pose in which it lands, even where a step makes it on the face. Some have a form that is lower by 0.2 to about 2 eV, so such a step can be far too slow. A larger ligand breaks down only by the one or two routes that a rough search with the learned potential PET-MAD found easiest, and takes H in one order. That choice matters: for one Ru precursor, adding other cycles' carbon fragments cut the growth 7 to 600 times, and the precursor's own deposition thousands of times.", "rates": "Harmonic transition-state theory, on the adsorbates' own modes less a saddle's lowest, with those under 50 cm⁻¹ raised to that, and ideal gases with their full entropy. There's no tunnelling, and equivalent paths count once. Diffusion and a molecule's landing in its adsorbed state are assumed to have no barrier. An atom joins or leaves a solid, with no barrier, as a bare adatom. On a flat face a lone one usually lies well above the solid, so the last ligand may leave more easily at a real step or island. A metal atom can also do so with one of the face's O, as at a kink, and in a further run with one halogen. Either can give etching, which may or may not be real. Where DFT's layers of a compound film's own elements, or of Al or Zn, gather into islands, atoms also pass straight between those and the solids, which can speed etching as well as growth, though a step's values are a lone adatom's. Other atoms first have to leave theirs.", "simulation": "Our own mean-field rate equations, with 15 sites a nm² and nothing fitted to measurements, ran from the clean face for up to 100 cycles. Residues can go on building up for thousands, so even a growth that isn't marked as still changing may later fall, or stop. By-products never return, one with a metal, Si or B but no C or H leaves no faster than its vapour pressure in that functional allows (where it isn't also a reactant, and the calculated solids and 100 Pa of O2 can make it up; RPBE's is often many powers of ten above the others', and can give false etching), and the face keeps its structure. In a cycle, residues stay on top and block the face, and a solid that their chemical potentials favour is only noted. The precursor was also run by itself, on the steps that all its cycles on this face share, and once more with its metal's carbides, nitrides, oxides and phosphides free to grow and one atomic layer of the film within reach. Any carbon of its own can also become graphite, with no barrier, in a third such run, and in no other. In those three its own O, and its N except on a nitride, are crowded as its other fragments are. No other solid has a surface of its own, so the model can miss the growth of an oxide that ends a real window. The cycles ended sooner only where they repeated exactly, or were very slow to integrate. Any others are marked as still changing if their deposit varied by over 5% plus 0.005 atoms a nm² in the last 30, unless they swing. A swing's mean can depend on the time steps. The metal and each calculated compound of the film's two elements can grow, with no barrier to nucleation or to mixing, though a bare metal atom reaches a compound only through its pure solid, and one atomic layer of the earlier film can react in each cycle, or in the whole of a reactant's run by itself. Many windows rest on that depth. Si or B that nothing takes up stays adsorbed, so its dose limits itself by assumption. Bare foreign adatoms that are under 1e-20 a site name no solid, unless the face also holds islands of them, or bare carbon chains.", "crowding": "A fragment's binding weakens as in DFT's layers of it, or of one with the same two or more atoms other than H, and steeply beyond the densest, which a small cell can make too sharp for a large ligand. Any other, and NH3, is raised by the layer's spreading pressure times its van der Waals footprint, and if it's volatile by at most its binding. Any attraction in DFT's layers is left out, unless single atoms gather into islands. A gas with a calculated vapour pressure counts as volatile above 1e-4 Pa, a sharp switch that can itself start or stop the growth. Only this cycle's own layers lend their curves, so another cycle on this face may crowd the same fragment differently. A molecule that may lie on top of the layer takes almost no room, so one that evaporates slowly can pile up past a layer. A metal complex's saddle is raised as its reactants are, and any other by the mean of its two sides. There are no hydrogen bonds between unlike species, so NH3 and H2O are hindered too much. In 5678 of our rev-vdW-DF2 calculations of a fragment or a saddle in a layer of another, made after this rule was chosen, the mean rise was 0.52 eV, and 0.80 eV by this rule, whose mean error was 0.50 eV (77% of the rises' mean size). 40% of those layers were of O, CO, Cl or F, and 75% on pure metals. A full layer can jam, since a step's products need their whole size in it, which can give a false lack of growth. Growth can be very sensitive to those sizes: making one residue 7% smaller cut one cycle's a hundredfold, and giving fragments that differ only in H their own sizes, in place of one, moved some onsets by over 200 K, in several functionals alike. The model also assumes that H crowds only H, that bare metal atoms crowd only each other, that a co-reactant's own O, N, halogen, Si, B, Al or Zn species crowd only each other (but for O beside a halide or oxide precursor), and that all the rest crowd each other. In DFT's layers those groups do crowd each other. The assumption stands in for a real layer's defects and for reactions on top of it, so the groups' amounts can add up to more than a real face holds. One further run has a single group. Where a layer was calculated in two cells, and its lone fragment binds more strongly in the wider one than in the narrower, that gain is left out, as is any smaller repulsion."}, "checks_against_measurements": ["This model missed our pass mark against published processes (70% of each outcome right, and temperatures within 50 K, better than guessing their median and 75% in order). So did an earlier version, whose cases guided its changes. It ran at its own doses, on flat faces, and is fitted to no case, but wasn't built blind to any. Growth counted, self-limited or not, at any temperature that the paper tried, unless one foreign solid stayed favoured. The figures are rev-vdW-DF2's. Its new cases are too few for a pass. Of 6 processes that grew the metal, it grew it in 3, but all of those are just old cases with one more dose. In 6 that grew an oxide or a nitride, it grew no metal, but nothing else either. For 7 precursors, its temperatures of decomposition were a mean 219 K from the published ones (42% of the absolute temperature; +162 K with its sign), or 120 K (23%; +40 K) if their carbon can become graphite, against 85 K for guessing their median. Many of the published ones are only upper bounds, and one is disputed. On the old cases, which are no test of the changes, it grew the metal in 19 of the 24 that did (RPBE in 4, and rev-vdW-DF2 in 2 if every adsorbate crowds every other), and wrongly in 3 of the 11 that didn't. It was off by 78 K (16%; +58 K) in 18 lowest reported temperatures of growth, against 47 K for guessing, and by 267 K (50%; +255 K) in 8 of decomposition, or 126 K (24%; +37 K) with graphite, against 86 K. Temperatures outside 50 to 650 °C count as those ends, and without graphite 9 of the 15 precursors didn't decompose below 650 °C. Most of the processes that grew the metal burn the ligands of Ru, Rh or Ir, and none confirms the model's growth from a chloride, or of a silicide or an aluminide.", "The model also missed our pass mark on published processes for Co, Cu, Ni, Pt, W and four nitrides, with no silicide or aluminide among them. They were listed beforehand, but the model was then changed after runs on closely related cycles, and a few weren't calculated. In rev-vdW-DF2 it grew the metal in 13 of 15 that did (7 if every adsorbate crowds every other, and 4 in RPBE), though two of those were only a Cu precursor's own decomposition. The count stayed at 13 until more of nitrogen's steps were added, which made it 14, but that came after these results had been seen, so the gain is no test. It grew the metal in just 2 of 12 more that had been set aside as poorer tests. It grew a conducting nitride in 2 of 10 that did, and only from 450 °C. Of 28 that gave an oxide, another nitride or nothing, it wrongly grew the conductor in 11 (4 with that crowding), and nothing in 14. With O₂ or O₃ as the only co-reactant, all 12 processes of Co, Cu, Ni and W really gave oxides, but it gave the metal in 7. It was off by a mean 122 K (23% of the absolute temperature; +89 K with its sign) in 11 lowest reported temperatures of growth, most of all on the nitrides, against 79 K for guessing their median. In 11 temperatures of decomposition, many only bounds and none on Cu or Ni, it was off by 264 K (51%; +264 K), or 135 K (26%; +84 K) with graphite, against 66 K. Those figures count as 650 °C the 2 that didn't grow below that, and the 7 that didn't decompose (1 with graphite).", "Against the tabulated enthalpies of 26 whole reactions of 12 precursors (halides, carbonyls and RuO₄), for each molecule of precursor, the mean absolute error was 1.57 eV (47% of the mean size) in rev-vdW-DF2, 1.59 (47%) in r²SCAN+rVV10, 1.94 (57%) in optB88-vdW and 1.76 (52%) in RPBE. Every one was too far uphill in every method, so the methods' spread doesn't show this error. VASP repeated three of them in all but RPBE, and was a further 0.05 to 0.36 eV uphill (2% to 13% of the error). In rev-vdW-DF2, 93 differences between them of over 0.3 eV (5.1 on average) were 15% off, and 95% had the right sign. So rev-vdW-DF2 missed our pass mark (0.5 eV and 15%). For 3 that burn two precursors' ligands, the mean absolute error was 5.53 eV (8.9% of the mean size) in rev-vdW-DF2, 4.46 (7.1%) in r²SCAN+rVV10, 5.67 (9.1%) in optB88-vdW and 4.88 (7.8%) in RPBE. So rev-vdW-DF2 missed our pass mark (the same).", "Against 15 barriers of small molecules on Ru, Rh, Ir and NiAl, derived from measurements (three are those of functionals that match molecular beams, one of them RPBE), the mean absolute error was 0.41 eV (46% of the mean size) in rev-vdW-DF2, 0.50 (55%) in r²SCAN+rVV10, 0.35 (39%) in optB88-vdW and 0.16 (18%) in RPBE. On average rev-vdW-DF2 put the 7 from the gas 0.56 eV (77%) too low, the 5 splittings on the surface 0.29 eV (31%) too low and the 3 recombinations 0.28 eV (22%) too high. In rev-vdW-DF2, 29 differences between them of over 0.2 eV (0.87 on average) were 58% off, and 86% had the right sign. So rev-vdW-DF2 missed our pass mark (0.2 eV and 25%, with differences under 50% off and 85% right in sign). RPBE met it. Trends between faces are barely tested. No measured case had a halogen, a precursor or a large ligand, or was on Mo or a silicide.", "Against 9 binding energies of H, O and small molecules on Ru, Rh and Ir, derived from measurements, the mean absolute error was 0.33 eV (29% of the mean size) in rev-vdW-DF2, 0.49 (43%) in r²SCAN+rVV10, 0.33 (29%) in optB88-vdW and 0.29 (25%) in RPBE. In rev-vdW-DF2, all of them were too strong. RPBE's error is mostly that of NH₃ and two alkanes, which it binds too weakly or not at all. In rev-vdW-DF2, 7 differences between them of over 0.2 eV (0.61 on average) were 25% off, and 100% had the right sign. So rev-vdW-DF2 missed our pass mark (0.2 eV and 25%, with differences under 50% off and 85% right in sign). Trends between faces are barely tested. No measured case had a halogen, a precursor or a large ligand, or was on Mo or a compound."], "this_network": {"fragments": 70, "steps": {"with a saddle": 94, "with an estimated top": 2}, "layers": 13}, "how_steps_are_given": "Each functional's list is the reaction energy and the barrier (electronic, in eV), and log10 of the rate constant per second at 200, 300 and 400 °C. All are for the bare face, and count from reactants that lie apart, so crowding changes them. A rate is the constant times each reactant's coverage, and a landing's is for one site at its dose's pressure. The bonds and the prefactor are rev-vdW-DF2's, and the prefactor goes with the electronic barrier at 300 °C. The lists of fastest steps rank only scissions, chosen transfers and desorption, and not additions or most other reverse steps, which may be faster.", "cycle": {"simulation": "rev-vdW-DF2's at 275 °C", "outcome": "self-limited growth, off the film's composition, with solid SiC favoured", "its last cycle's balance for each Ni atom, to two figures, without traces but with side reactions, which an endless supply of gas can make huge": "Ni(CH2CHCH2)Cp(g) + 2 SiH4(g) → NiSi2(s) + CpH(g) + 1.5 C2H2(g) + 4.5 H2(g)", "route": "One closed route along that cycle's net flows, for one unit of NiSi2. Others run beside it, so its net reaction needn't be the balance. On balance this route takes up no H2.", "net": {"reaction": "Ni(CH2CHCH2)Cp(g) + 2 SiH4(g) → NiSi2(s) + CpH(g) + 3/2 C2H2(g) + 9/2 H2(g)", "electronic energy, and free energy at 200, 300 and 400 °C with each gas at 1 bar, in eV": {"rev-vdW-DF2": [1.51, -1.2, -1.69, -2.2], "r²SCAN+rVV10": [1.79, -0.92, -1.42, -1.92], "optB88-vdW": [1.7, -1.01, -1.5, -2.0], "RPBE": [1.72, -0.99, -1.49, -1.99]}, "agreement": "The functionals agree on the sign at 300 °C, where they differ by up to 0.27 eV, or 18% of its mean size.", "by_other_methods": {"about": "Enthalpy at 298 K, partly from measurement. The gases and the solid's free atoms are in each method, in Gaussians, with rev-vdW-DF2's vibrations. The atoms condense by their elements' measured enthalpies of sublimation (CRC Handbook, 2000), and a compound forms from its elements in rev-vdW-DF2. It has no spin–orbit coupling, whose lowering of a heavy atom would put deposition further downhill. No rate or simulation uses it. Against the tabulated enthalpies of 12 reductions of gaseous halides and oxides by H₂, the mean absolute error was 0.46 eV (20% of the mean size) in ωB97M-V, 0.55 (23%) in ωB97M(2) and 0.35 (15%) in CCSD(T). So ωB97M-V missed our pass mark (0.5 eV and 15%). On the 26 reactions by which the slabs' methods were checked, the mean absolute error was 0.72 eV (21% of the mean size) in ωB97M-V, 0.85 (25%) in ωB97M(2) and 0.32 (9.4%) in CCSD(T). On the 3 that burn ligands, the mean absolute error was 1.68 eV (2.7% of the mean size) in ωB97M-V, 1.68 (2.7%) in ωB97M(2) and 0.32 (2.1%) in CCSD(T) (on the 1 that gave a value). No scored case had Rh or Ir. The double hybrid ωB97M(2) can break down on Ni and Co complexes: it gives 4.0 eV for Ni(CO)4 → Ni + 4 CO, over twice CCSD(T)'s 1.9. No scored case had Co.", "enthalpy_at_25_°C_eV": {"CCSD(T)": 1.27, "ωB97M-V": 0.61, "ωB97M(2)": 2.48}}}, "doses": [{"dose": "Ni(CH2CHCH2)Cp", "sum": "Ni(CH2CHCH2)Cp(g) + 2 Si* → NiSi2(s) + CpH(g) + 3/2 C2H2(g) + 1/2 H2(g)", "steps": [{"step": "Ni(CH2CHCH2)Cp(g) → Ni(CH2CHCH2)(Cp)*", "rev-vdW-DF2": [-2.67, 0.0, 3.8, 3.8, 3.7], "r²SCAN+rVV10": [-3.09, 0.0, 3.8, 3.8, 3.7], "optB88-vdW": [-2.57, 0.0, 3.8, 3.8, 3.7], "RPBE": [-0.62, 0.0, 3.8, 2.9, 2.2]}, {"step": "Ni(CH2CHCH2)(Cp)* → Ni(CH2CHCH2)* + (Cp)*", "rev-vdW-DF2": [-1.76, 0.19, 10.8, 11.1, 11.4], "r²SCAN+rVV10": [-1.99, 0.25, 10.1, 10.6, 10.9], "optB88-vdW": [-1.74, 0.17, 11.0, 11.3, 11.5], "RPBE": [-1.98, 0.16, 11.1, 11.4, 11.6], "bonds_at_the_saddle": "Ni–C 2.44 Å", "log10_prefactor": 12.8}, {"step": "Ni(CH2CHCH2)* → Ni* + CH2CHCH2*", "note": "Its top isn't a converged saddle, but is held where a learned potential's was.", "rev-vdW-DF2": [-0.03, 0.75, 5.2, 6.6, 7.6], "r²SCAN+rVV10": [-0.14, 0.86, 4.0, 5.6, 6.8], "optB88-vdW": [0.0, 0.67, 6.0, 7.3, 8.1], "RPBE": [0.07, 0.65, 6.2, 7.5, 8.3], "log10_prefactor": 13.2}, {"step": "CH2CHCH2* → CH2CHCH* + H*", "rev-vdW-DF2": [0.11, 0.71, 6.5, 7.6, 8.4], "r²SCAN+rVV10": [0.05, 0.76, 5.9, 7.2, 8.0], "optB88-vdW": [0.09, 0.76, 5.9, 7.2, 8.1], "RPBE": [0.17, 0.8, 5.5, 6.8, 7.7], "bonds_at_the_saddle": "C–H 1.73 Å", "log10_prefactor": 13.8}, {"step": "CH2CHCH* → CHCHCH* + H*", "rev-vdW-DF2": [0.12, 1.03, 4.0, 5.7, 6.9], "r²SCAN+rVV10": [0.06, 1.09, 3.4, 5.2, 6.5], "optB88-vdW": [0.13, 1.01, 4.2, 5.9, 7.1], "RPBE": [0.14, 0.97, 4.6, 6.2, 7.4], "bonds_at_the_saddle": "C–H 1.59 Å", "log10_prefactor": 14.8}, {"step": "CHCHCH* → C2H2* + CH*", "rev-vdW-DF2": [-0.1, 0.92, 3.7, 5.4, 6.5], "r²SCAN+rVV10": [-0.22, 0.98, 3.1, 4.9, 6.1], "optB88-vdW": [-0.13, 0.94, 3.5, 5.2, 6.4], "RPBE": [-0.09, 0.97, 3.2, 4.9, 6.1], "bonds_at_the_saddle": "C–C 2.10 Å", "log10_prefactor": 13.4}, {"step": "CH* → C* + H*", "times": "1/2", "rev-vdW-DF2": [0.46, 0.96, 3.9, 5.5, 6.7], "r²SCAN+rVV10": [0.38, 1.01, 3.4, 5.1, 6.3], "optB88-vdW": [0.47, 1.04, 3.1, 4.9, 6.1], "RPBE": [0.55, 1.08, 2.7, 4.5, 5.8], "bonds_at_the_saddle": "C–H 1.78 Å", "log10_prefactor": 14.0}, {"step": "(Cp)* + H* → CpH*", "rev-vdW-DF2": [-0.05, 0.89, 4.3, 6.0, 7.1], "r²SCAN+rVV10": [0.06, 1.03, 2.9, 4.8, 6.1], "optB88-vdW": [-0.06, 0.88, 4.4, 6.0, 7.2], "RPBE": [-0.05, 0.88, 4.5, 6.1, 7.2], "bonds_at_the_saddle": "C–H 1.70 Å", "log10_prefactor": 13.8}, {"step": "CpH* → CpH(g)", "rev-vdW-DF2": [2.32, 2.32, -5.2, -1.1, 1.8], "r²SCAN+rVV10": [2.72, 2.72, -9.6, -4.6, -1.2], "optB88-vdW": [2.23, 2.23, -4.3, -0.3, 2.5], "RPBE": [1.05, 1.05, 8.3, 10.1, 11.4], "log10_prefactor": 19.3}, {"step": "CH* + C* → CHC*", "times": "1/2", "rev-vdW-DF2": [0.16, 0.99, 2.4, 4.2, 5.5], "r²SCAN+rVV10": [0.34, 1.16, 0.6, 2.7, 4.3], "optB88-vdW": [0.18, 1.04, 1.9, 3.8, 5.2], "RPBE": [0.11, 0.99, 2.4, 4.2, 5.5], "bonds_at_the_saddle": "C–C 2.25 Å", "log10_prefactor": 12.9}, {"step": "CHC* + H* → C2H2*", "times": "1/2", "rev-vdW-DF2": [-0.63, 0.82, 4.8, 6.3, 7.3], "r²SCAN+rVV10": [-0.63, 0.92, 3.8, 5.5, 6.6], "optB88-vdW": [-0.65, 0.9, 4.1, 5.7, 6.8], "RPBE": [-0.74, 0.81, 5.0, 6.5, 7.5], "bonds_at_the_saddle": "C–H 1.59 Å", "log10_prefactor": 13.6}, {"step": "C2H2* → C2H2(g)", "times": "3/2", "rev-vdW-DF2": [2.76, 2.76, -11.5, -6.5, -3.0], "r²SCAN+rVV10": [3.11, 3.11, -15.3, -9.6, -5.7], "optB88-vdW": [2.69, 2.69, -10.7, -5.9, -2.5], "RPBE": [2.14, 2.14, -4.9, -1.1, 1.6], "log10_prefactor": 17.8}, {"step": "2 H* → H2*", "times": "1/2", "rev-vdW-DF2": [0.8, 1.15, 1.7, 3.8, 5.2], "r²SCAN+rVV10": [1.01, 1.35, -0.4, 2.0, 3.7], "optB88-vdW": [0.84, 1.24, 0.8, 3.0, 4.6], "RPBE": [0.77, 1.17, 1.5, 3.6, 5.1], "bonds_at_the_saddle": "H–H 1.38 Å", "log10_prefactor": 13.9}, {"step": "H2* → H2(g)", "times": "1/2", "rev-vdW-DF2": [0.1, 0.1, 13.0, 13.1, 13.1], "r²SCAN+rVV10": [0.2, 0.2, 13.0, 13.1, 13.1], "optB88-vdW": [0.05, 0.05, 13.0, 13.1, 13.1], "RPBE": [-0.11, 0.0, 13.0, 13.1, 13.1], "log10_prefactor": 13.9}, {"step": "Ni* → Ni(s)", "reaction_energy_eV": {"rev-vdW-DF2": 0.43, "r²SCAN+rVV10": 0.46, "optB88-vdW": 0.39, "RPBE": 0.47}}, {"step": "1/2 Ni(s) + Si* → 1/2 NiSi2(s)", "times": "2", "reaction_energy_eV": {"rev-vdW-DF2": -0.22, "r²SCAN+rVV10": -0.22, "optB88-vdW": -0.22, "RPBE": -0.21}}]}, {"dose": "SiH4", "sum": "2 SiH4(g) → 4 H2(g) + 2 Si*", "steps": [{"step": "SiH4(g) → SiH4*", "times": "2", "rev-vdW-DF2": [-0.81, 0.0, 5.2, 5.1, 5.1], "r²SCAN+rVV10": [-0.99, 0.0, 5.2, 5.1, 5.1], "optB88-vdW": [-0.69, 0.0, 5.2, 5.1, 5.1], "RPBE": [-0.23, 0.0, 4.2, 3.9, 3.8]}, {"step": "SiH4* → SiH3* + H*", "times": "2", "rev-vdW-DF2": [-0.53, 0.13, 12.1, 12.3, 12.4], "r²SCAN+rVV10": [-0.65, 0.18, 11.6, 11.9, 12.1], "optB88-vdW": [-0.56, 0.14, 12.0, 12.2, 12.4], "RPBE": [-0.51, 0.16, 11.8, 12.0, 12.2], "bonds_at_the_saddle": "Si–H 2.22 Å", "log10_prefactor": 13.5}, {"step": "SiH3* → SiH2* + H*", "times": "2", "rev-vdW-DF2": [-0.71, 8.7, 9.4, 9.8], "r²SCAN+rVV10": [-0.95, 0.38, 9.1, 9.7, 10.1], "optB88-vdW": [-0.67, 0.48, 8.0, 8.8, 9.3], "RPBE": [-0.66, 0.47, 8.0, 8.8, 9.4], "bonds_at_the_saddle": "Si–H 2.10 Å", "log10_prefactor": 13.0}, {"step": "SiH2* → SiH* + H*", "times": "2", "rev-vdW-DF2": [-0.16, 0.15, 11.5, 11.7, 11.9], "r²SCAN+rVV10": [-0.13, 0.18, 11.1, 11.4, 11.6], "optB88-vdW": [-0.15, 0.17, 11.3, 11.5, 11.7], "RPBE": [-0.17, 0.16, 11.4, 11.6, 11.8], "bonds_at_the_saddle": "Si–H 1.89 Å", "log10_prefactor": 13.0}, {"step": "SiH* → Si* + H*", "times": "2", "rev-vdW-DF2": [-0.1, 0.12, 11.7, 11.8, 12.0], "r²SCAN+rVV10": [-0.2, 0.1, 11.9, 12.0, 12.1], "optB88-vdW": [-0.05, 0.16, 11.3, 11.5, 11.7], "RPBE": [-0.04, 0.22, 10.6, 10.9, 11.2], "bonds_at_the_saddle": "Si–H 1.96 Å", "log10_prefactor": 12.9}, {"step": "2 H* → H2*", "times": "4", "values": "as above"}, {"step": "H2* → H2(g)", "times": "4", "values": "as above"}]}]}, "competing_reactions": {"fastest_steps_of_each_reactant_and_ligand": {"Ni(CH2CHCH2)(Cp)*": [{"step": "Ni(CH2CHCH2)(Cp)* → Ni(Cp)* + CH2CHCH2*", "rev-vdW-DF2": [-1.55, 0.01, 12.4, 12.5, 12.5], "r²SCAN+rVV10": [-1.79, 0.03, 12.2, 12.3, 12.3], "optB88-vdW": [-1.48, 0.02, 12.4, 12.4, 12.4], "RPBE": [-1.71, 0.03, 12.3, 12.3, 12.4], "bonds_at_the_saddle": "Ni–C 2.14 Å", "log10_prefactor": 12.6}, {"step": "Ni(CH2CHCH2)(Cp)* → Ni(CH2CHCH2)* + (Cp)*", "values": "as above"}, {"step": "Ni(CH2CHCH2)(Cp)* → Ni(CH2CHCH)(Cp)* + H*", "rev-vdW-DF2": [-0.61, 5.1, 6.5, 7.5], "r²SCAN+rVV10": [-0.8, 0.96, 4.5, 6.1, 7.2], "optB88-vdW": [-0.57, 0.86, 5.6, 6.9, 7.9], "RPBE": [-0.58, 0.82, 6.0, 7.2, 8.2], "bonds_at_the_saddle": "C–H 1.49 Å", "log10_prefactor": 14.5}, {"step": "Ni(CH2CHCH2)(Cp)* → Ni(CH2CHCH2)Cp(g)", "rev-vdW-DF2": [2.67, 2.67, -9.0, -4.1, -0.7], "r²SCAN+rVV10": [3.09, 3.09, -13.6, -7.9, -3.9], "optB88-vdW": [2.57, 2.57, -7.9, -3.2, 0.1], "RPBE": [0.62, 0.62, 12.8, 13.1, 13.1], "log10_prefactor": 19.3}], "SiH4*": [{"step": "SiH4* → SiH3* + H*", "values": "as above"}, {"step": "SiH4* → SiH4(g)", "rev-vdW-DF2": [0.81, 0.81, 7.8, 9.2, 10.1], "r²SCAN+rVV10": [0.99, 0.99, 5.8, 7.6, 8.8], "optB88-vdW": [0.69, 0.69, 9.0, 10.2, 11.0], "RPBE": [0.23, 0.23, 13.0, 13.1, 13.1], "log10_prefactor": 16.2}], "H2*": [{"step": "H2* → H2(g)", "values": "as above"}, {"step": "H2* → 2 H*", "rev-vdW-DF2": [-0.8, 0.35, 9.9, 10.4, 10.8], "r²SCAN+rVV10": [-1.01, 0.33, 10.0, 10.5, 10.8], "optB88-vdW": [-0.84, 0.4, 9.4, 10.0, 10.4], "RPBE": [-0.77, 0.39, 9.4, 10.0, 10.4], "bonds_at_the_saddle": "H–H 1.38 Å", "log10_prefactor": 13.5}], "CH2CHCH2*": [{"step": "CH2CHCH2* → CH2CHCH* + H*", "values": "as above"}], "(Cp)*": [{"step": "(Cp)* → CHCHCHCHCH*", "rev-vdW-DF2": [0.39, 1.22, 0.6, 2.7, 4.3], "r²SCAN+rVV10": [0.46, 1.29, -0.2, 2.1, 3.8], "optB88-vdW": [0.3, 1.26, 0.2, 2.4, 4.0], "RPBE": [0.48, 1.32, -0.5, 1.9, 3.6], "bonds_at_the_saddle": "C–C 2.10 Å", "log10_prefactor": 13.5}, {"step": "(Cp)* → cyclo[CCHCHCHCH]* + H*", "rev-vdW-DF2": [0.31, 1.56, -0.6, 2.1, 3.9], "r²SCAN+rVV10": [0.28, 1.74, -2.5, 0.5, 2.6], "optB88-vdW": [0.25, 1.51, 0.0, 2.5, 4.3], "RPBE": [0.3, 1.42, 0.9, 3.3, 5.0], "bonds_at_the_saddle": "C–H 1.56 Å", "log10_prefactor": 15.8}]}, "the_precursor_alone": {"about": "One dose and purge of the precursor on the clean face at 400 °C, in rev-vdW-DF2's simulation.", "gases_given_off_less_taken_up_per_nm2": {"C2H2(g)": 43, "Ni(CH2CHCH2)Cp(g)": -37, "CpH(g)": 36, "H2(g)": 16, "C2H4(g)": 4.4, "CH3CHCH2(g)": 0.54, "CH2CHCCH(g)": 0.27}, "left_on_each_nm2": {"Ni*": 7.0, "CHCHCHC*": 4.0, "C2*": 0.14}, "one_of_its_routes": "Ni(CH2CHCH2)Cp(g) → Ni* + CpH(g) + 3/2 C2H2(g) + 1/2 H2(g)", "steps": [{"step": "Ni(CH2CHCH2)Cp(g) → Ni(CH2CHCH2)(Cp)*", "values": "as above"}, {"step": "Ni(CH2CHCH2)(Cp)* → Ni(Cp)* + CH2CHCH2*", "values": "as above"}, {"step": "CH2CHCH2* → CH2CHCH* + H*", "values": "as above"}, {"step": "CH2CHCH* → CHCHCH* + H*", "values": "as above"}, {"step": "CHCHCH* → C2H2* + CH*", "values": "as above"}, {"step": "CH* → C* + H*", "times": "1/2", "values": "as above"}, {"step": "Ni(Cp)* + H* → Ni* + CpH*", "note": "Its top is the highest of several saddles.", "rev-vdW-DF2": [-0.29, 0.87, 3.7, 5.3, 6.4], "r²SCAN+rVV10": [-0.28, 0.99, 2.4, 4.2, 5.5], "optB88-vdW": [-0.32, 0.94, 2.9, 4.6, 5.8], "RPBE": [-0.25, 0.86, 3.8, 5.4, 6.5], "bonds_at_the_saddle": "Ni–C 2.03 Å, C–H 1.43 Å", "log10_prefactor": 12.9}, {"step": "CpH* → CpH(g)", "values": "as above"}, {"step": "CH* + C* → CHC*", "times": "1/2", "values": "as above"}, {"step": "CHC* + H* → C2H2*", "times": "1/2", "values": "as above"}, {"step": "C2H2* → C2H2(g)", "times": "3/2", "values": "as above"}, {"step": "2 H* → H2*", "times": "1/2", "values": "as above"}, {"step": "H2* → H2(g)", "times": "1/2", "values": "as above"}]}, "by_thermodynamics": {"about": "Each reactant's most favourable overall reaction by itself or with the film, whatever its rate, among the calculated solids and this network's gases, by rev-vdW-DF2's free energy at 300 °C.", "Ni(CH2CHCH2)Cp": {"reaction": "17 NiSi(s) + Ni(CH2CHCH2)Cp(g) → 9 Ni2Si(s) + 8 SiC(s) + 5 H2(g)", "electronic energy, and free energy at 200, 300 and 400 °C with each gas at 1 bar, in eV": {"rev-vdW-DF2": [-3.74, -6.49, -6.87, -7.23], "r²SCAN+rVV10": [-4.73, -7.48, -7.86, -8.22], "optB88-vdW": [-4.34, -7.09, -7.47, -7.83], "RPBE": [-1.29, -4.03, -4.41, -4.77]}, "agreement": "The functionals agree on the sign at 300 °C, where they differ by up to 3.45 eV, or 52% of its mean size."}, "SiH4": {"reaction": "NiSi(s) + SiH4(g) → NiSi2(s) + 2 H2(g)", "electronic energy, and free energy at 200, 300 and 400 °C with each gas at 1 bar, in eV": {"rev-vdW-DF2": [-0.23, -0.75, -0.85, -0.95], "r²SCAN+rVV10": [-0.29, -0.81, -1.01], "optB88-vdW": [-0.08, -0.61, -0.7, -0.8], "RPBE": [-0.02, -0.54, -0.64, -0.74]}}, "H2": "none"}, "decomposition_in_the_gas": {"method": "Single points in Gaussian bases in our DFT code, on PBE0-D3(BJ) structures, for the single steps that a search with the learned potential OrbMol-v2 found likeliest. Saddles have transition-state theory's rates, and bonds that break without one a ceiling, from rejoining at every collision. The rates are for 10 Pa of the vapour in 100 Pa of N2, and are forward ones alone, so less is lost where the products rejoin. Surfaces, chains and routes of several steps aren't counted, and can be far faster. Against 5 measured rates of silanes' and aluminium alkyls' eliminations at high pressure, the rates were off by a mean factor of 18.1 in ωB97M-V, 19.8 in PBE0-D3(BJ) and 86.0 in r²SCAN-D4. As free-energy barriers, in ωB97M-V, 8 differences between them of over 0.2 eV (0.68 on average) were 29% off, and 100% had the right sign. So ωB97M-V missed our pass mark (tenfold, with differences under 50% off and 85% right in sign). No transition metal's rate was checked, nor the slowing at low pressure. These rates aren't in the simulation.", "Ni(CH2CHCH2)Cp": {"fastest_at_400_°C": "Ni(CH2CHCH2)Cp → NiHCp + CH2CCH2", "doubts": ["Some of these results are doubtful; see the notes after them."], "log10 of a ceiling on the calculated channels' forward rate per second at 200, 300 and 400 °C": {"ωB97M-V": [-7.3, -2.6, 0.7], "PBE0-D3(BJ)": [-8.6, -3.6, -0.2], "r²SCAN-D4": [-12.4, -6.8, -2.9], "ωB97M(2)": [-23.1, -15.6, -10.4], "CCSD(T)": [-15.0, -8.9, -4.7]}, "notes_on_the_results": {"doubts": ["The fastest channel, Ni(CH2CHCH2)Cp → NiHCp + CH2CCH2, needs a change of spin, so its real rate may be lower by many powers of ten.", "ωB97M-V's energy of Ni(CH2CHCH2)Cp → NiHCp + CH2CCH2 is 70 kJ/mol below CCSD(T)'s 337 (both electronic), so the main value is unsure.", "The energy of Ni(CH2CHCH2)Cp → NiHCp + CH2CCH2 by ωB97M(2) lies 97 kJ/mol outside the other functionals' 267 to 313 (all electronic). Either side may be wrong."]}}, "SiH4": {"fastest_at_400_°C": "SiH4 → SiH2 + H2", "doubts": ["This molecule is one of the check's. At 837 °C and high pressure, ωB97M-V's rate for single molecules is 7.4 times too slow."], "log10 of the calculated channels' forward rate per second at 200, 300 and 400 °C": {"ωB97M-V": [-13.9, -9.4, -6.3], "PBE0-D3(BJ)": [-14.8, -10.2, -6.9], "r²SCAN-D4": [-15.2, -10.5, -7.2], "ωB97M(2)": [-14.9, -10.2, -7.0], "CCSD(T)": [-14.4, -9.8, -6.7]}}, "H2": {"fastest_at_400_°C": "H2 → 2 H", "log10 of a ceiling on the calculated channels' forward rate per second at 200, 300 and 400 °C": {"ωB97M-V": [-39.8, -31.6, -25.8], "PBE0-D3(BJ)": [-38.0, -30.1, -24.5], "r²SCAN-D4": [-39.4, -31.3, -25.6], "ωB97M(2)": [-39.8, -31.6, -25.8], "CCSD(T)": [-40.2, -31.9, -26.1]}}}}, "simulated_growth": {"about": "Simulated every 25 °C. Growth is the metal's atoms a nm² in the last cycle, and counts from 0.15. It's unlimited, as in chemical vapour deposition, if it's over 30 or if a dose of the precursor by itself still deposits over a quarter as much after 200 to 1,900 s of it, on the shared steps, which lack any traps or routes that this cycle's add. That deposit may then still be changing, by tenfold or more. What one reactant deposits otherwise is named at about that share, and etching is a net loss of the metal. Such rates assume an endless supply of gas. Self-limited growth needn't be saturated, since the cycle may clear the residues that stop a reactant by itself. A window is where growth is self-limited, the metal's share of the deposit is within 9 at.% of the film's, the precursor doesn't go on depositing with its residues, and no foreign solid is named. One is named only if it's favoured at the end of every dose (in unlimited growth, of the precursor's), among the elements and the incomplete set of compounds, nearly all binary, that were calculated. The face also has to hold over one atom a nm² of each of its foreign elements, even if only in whole ligands, so a solid may be favoured within a window too. Of several, the one that gains most for each of its atoms is named, though another may be more stable. Where the cycles swing, and no solid passes that test in all of them, one that passes it in over half of them is named. Wherever growth passed those tests as self-limited, up to five cycles were also run with the precursor's dose 100 times as long, and likewise with that of any co-reactant with Al or Zn. The precursor's part of a deposit is its metal, and that co-reactant's is all the rest. Unless that part was then under 4.5 atoms a nm², or under 7.5 times the usual growth, whole runs followed with the dose 10 and 100 times as long, and one that swings gives its mean. A rise from one length to the next is steep if each usual dose's length adds over 0.15 atoms a nm², and over a quarter of the usual growth. Growth doesn't count as self-limited where that part passes 45 atoms a nm² (80 for the precursor on a metal, with a co-reactant of Si or B, or with one of Al or Zn where the precursor alone deposits under 0.15) with or after a steep rise, even if it then levels off. Where the hundredfold dose gave under 45, but over 13.5 and over 22.5 times the usual growth, a dose 1,000 times as long was run too, which counts only if its own rise is steep. All those runs start from the clean face, which a longer dose can poison sooner, so a rise can be missed. The amounts are given up to 400 °C, and not for the further runs. All four functionals put every checked deposition from a halide, a carbonyl or RuO4 too far uphill, by about half of its enthalpy's mean size, so a lack of growth, or etching, may be false even where they agree.", "doubt": "Any metal from the precursor by itself grows at this compound face's rates, though it would soon cover the face, so such growth may be false. As the precursor lands, a ligand already lets go of much of its hold on the metal, so its binding includes that, and its first barriers aren't those of the whole molecule. Whether a search finds such a form is partly chance, and can make similar precursors' binding differ by over 2 eV. The precursor's carbon has no sink in the model's main runs, so any that stays shuts the face, and limits the growth by assumption. A lack of deposition by the precursor alone, or a window's upper end, is therefore no sign that it's stable. In the other limit, if its carbon can also become graphite with no barrier, which may be too easy, the precursor alone first goes on depositing at 175 °C in rev-vdW-DF2. Only bare C atoms and chains become graphite, so any other fragments can jam the face, and delay that by over 100 K. Growth counts as self-limited at 550 to 575 °C in r²SCAN+rVV10; 475 °C in RPBE, though it's unlimited at a lower temperature. Only thresholds tell the two apart, so it may still rise in step with the dose. At 225 °C in optB88-vdW the cycles don't settle, but swing, and their mean is given. Such swings need the model's uniform layer, and may not be real. In rev-vdW-DF2 at 350 to 400 °C a dose converts or removes nearly all of the main solid in the one layer within reach, so with a deeper reach it might go on. Near or below the simulated amounts of Ni*, DFT's layers rebuild the face or react, so their saturation is unsure, and a real face may go on reacting. Whether rev-vdW-DF2 has a window rests on which adsorbates are assumed to crowd each other.", "rev-vdW-DF2": {"outcomes": {"50 to 125 °C": "self-limited growth, off the film's composition, with solid SiC favoured", "150 to 250 °C": "no growth of NiSi, with solid SiC favoured", "275 °C": "self-limited growth, off the film's composition, with solid SiC favoured", "300 to 325 °C": "no growth of NiSi, with solid SiC favoured", "350 °C": "self-limited growth, off the film's composition, with solid SiC favoured; a dose converts or removes nearly all of the main solid within reach, so the amounts may depend on that assumed depth", "375 to 500 °C": "self-limited growth, off the film's composition; a dose converts or removes nearly all of the main solid within reach, so the amounts may depend on that assumed depth", "525 to 600 °C": "unlimited growth, off the film's composition, with solid C favoured", "625 to 650 °C": "unlimited growth, off the film's composition, with solid C favoured; a dose converts or removes nearly all of the main solid within reach, so the amounts may depend on that assumed depth"}, "°C": [100, 150, 200, 250, 300, 350, 400], "Ni in a cycle": [2.2, 0.014, 0.028, 0.056, 0.1, 20, 28], "Si in a cycle": [4.4, 0.029, 0.057, 0.11, 0.2, 40, 56], "Ni from the precursor alone, with no sink for its carbon": [0.0054, 0.0098, 0.016, 0.0076, 0.018, 0, 0], "Ni from the precursor alone, if its residues can form solids, and its carbon graphite, with no barrier": [0.0054, 0.047, 3.5, 6.6, 7.5, 0, 0], "still_changing_in_the_last_cycle": "75 to 125 and 200 to 325 °C", "earlier_cycles_that_did_grow_where_the_last_doesn't,_if_ten_or_more": {"200 °C": 32, "225 °C": 17, "250 °C": 35, "300 °C": 61, "325 °C": 17}, "C left in broken ligands by its first dose": [20, 23, 22, 13, 22, 18, 16]}, "r²SCAN+rVV10": {"outcomes": {"50 to 75 °C": "self-limited growth, off the film's composition", "100 to 125 °C": "self-limited growth, off the film's composition, with solid SiC favoured", "150 to 200 °C": "no growth of NiSi, with solid SiC favoured", "225 °C": "self-limited growth, off the film's composition, with solid SiC favoured", "250 to 275 °C": "no growth of NiSi, with solid SiC favoured", "300 to 350 °C": "self-limited growth, off the film's composition, with solid SiC favoured", "375 to 400 °C": "no growth of NiSi, with solid SiC favoured", "425 to 525 °C": "unlimited growth, off the film's composition, with solid C favoured; a dose converts or removes nearly all of the main solid within reach, so the amounts may depend on that assumed depth", "550 to 575 °C": "self-limited growth, off the film's composition; a dose converts or removes nearly all of the main solid within reach, so the amounts may depend on that assumed depth", "600 °C": "unlimited growth, off the film's composition, with solid C favoured; a dose converts or removes nearly all of the main solid within reach, so the amounts may depend on that assumed depth", "625 to 650 °C": "unlimited growth, off the film's composition, with solid C favoured; the precursor by itself deposits more if its residues can form Ni3C (which is unstable to its elements at 300 °C, and so stands for an impure film)"}, "°C": [100, 150, 200, 250, 300, 350, 400], "Ni in a cycle": [5.5, 0.0051, 0.016, 0.062, 0.23, 0.77, 0], "Si in a cycle": [11, 0.01, 0.033, 0.12, 0.45, 1.5, 0], "Ni from the precursor alone, with no sink for its carbon": [0, 0.02, 0.017, 0.025, 0.025, 0.021, 0], "the same if its residues can form solids": [0, 0.021, 0.025, 0.028, 0.11, 0.0062, 0], "Ni from the precursor alone, if its residues can form solids, and its carbon graphite, with no barrier": [0, 0.013, 0.27, 3.5, 7.1, 0, 390], "atoms a nm² in a cycle with longer doses of Ni(CH2CHCH2)Cp": {"300 °C, where a longer dose's amounts are still changing": {"times as long": [1, 10, 100], "Ni": [0.23, 0.8, 0.8], "Si": [0.45, 1.6, 1.6]}, "325 °C, where a longer dose's amounts are still changing": {"times as long": [1, 10, 100], "Ni": [0.73, 0.4, 0.012], "Si": [1.5, 0.79, 0.024]}, "350 °C, where a longer dose's amounts are still changing": {"times as long": [1, 10, 100], "Ni": [0.77, 0.011, 0], "Si": [1.5, 0.021, 0]}}, "still_changing_in_the_last_cycle": "125 to 150, 225 to 300 and 350 to 400 °C", "earlier_cycles_that_did_grow_where_the_last_doesn't,_if_ten_or_more": {"150 °C": 27, "250 °C": 62, "275 °C": 58, "375 °C": 81, "400 °C": 41}, "C left in broken ligands by its first dose": [16, 22, 21, 22, 14, 26, 23]}, "optB88-vdW": {"outcomes": {"50 °C": "self-limited growth", "75 °C": "self-limited growth, with solid SiC favoured", "100 to 175 °C": "self-limited growth, off the film's composition, with solid SiC favoured", "200 °C": "no growth of NiSi, with solid SiC favoured", "225 to 300 °C": "self-limited growth, off the film's composition, with solid SiC favoured", "325 °C": "no growth of NiSi, with solid SiC favoured", "350 to 525 °C": "unlimited growth, off the film's composition, with solid C favoured; a dose converts or removes nearly all of the main solid within reach, so the amounts may depend on that assumed depth", "550 to 650 °C": "unlimited growth, off the film's composition, with solid C favoured; a dose converts or removes nearly all of the main solid within reach, so the amounts may depend on that assumed depth; the precursor by itself deposits more if its residues can form Ni3C (which is unstable to its elements at 300 °C, and so stands for an impure film)"}, "°C": [100, 150, 200, 250, 300, 350, 400], "Ni in a cycle": [6.8, 1.0, 0.13, 0.37, 0.46, 30, 54], "Si in a cycle": [14, 2.0, 0.26, 0.74, 61, 110], "Ni from the precursor alone, with no sink for its carbon": [0.012, 0, 0.021, 0.016, 0.044, 0.026, 0], "the same if its residues can form solids": [0.012, 0.02, 0.083, 0.033, 0.046, 0, 0], "Ni from the precursor alone, if its residues can form solids, and its carbon graphite, with no barrier": [0.012, 0.025, 0.21, 2.3, 15, 0, 470], "atoms a nm² in a cycle with longer doses of Ni(CH2CHCH2)Cp": {"175 °C, where a longer dose's amounts are still changing": {"times as long": [1, 10, 100], "Ni": [0.3, 0.71, 2.1], "Si": [0.6, 1.4, 4.2]}, "225 °C, where a longer dose's amounts are still changing": {"times as long": [1, 10, 100], "Ni": [0.26, 0.15, 1.1], "Si": [0.52, 0.3, 2.1]}, "250 °C, where a longer dose's amounts are still changing": {"times as long": [1, 10, 100], "Ni": [0.37, 0.14, 0.75], "Si": [0.74, 0.28, 1.5]}, "275 °C, where a longer dose's amounts are still changing": {"times as long": [1, 10, 100], "Ni": [0.21, 0.6, 1.6], "Si": [0.42, 1.2, 3.1]}, "300 °C, where a longer dose's amounts are still changing": {"times as long": [1, 10, 100], "Ni": [0.46, 1.0, 3.6], "Si": [2.1, 7.2]}}, "still_changing_in_the_last_cycle": "100 to 125, 175 to 200 and 250 to 325 °C", "earlier_cycles_that_did_grow_where_the_last_doesn't,_if_ten_or_more": {"200 °C": 25, "325 °C": 35}, "where_the_layer_swings_from_cycle_to_cycle_so_that_the_last_ones'_mean_is_given": "225 °C", "C left in broken ligands by its first dose": [20, 23, 22, 7.2, 15, 16, 16]}, "RPBE": {"outcomes": {"50 °C": "self-limited growth, off the film's composition", "75 °C": "self-limited growth, with solid SiC favoured", "100 °C": "self-limited growth, off the film's composition, with solid SiC favoured", "125 to 150 °C": "no growth of NiSi, with solid SiC favoured", "175 to 200 °C": "self-limited growth, off the film's composition, with solid SiC favoured", "225 °C": "self-limited growth, off the film's composition", "250 to 300 °C": "self-limited growth, off the film's composition, with solid SiC favoured", "325 °C": "self-limited growth, off the film's composition", "350 °C": "growth, off the film's composition; the deposit rises steeply with a longer dose of Ni(CH2CHCH2)Cp, to several layers; the precursor by itself deposits more if its residues can form Ni3C (which is unstable to its elements at 300 °C, and so stands for an impure film)", "375 °C": "unlimited growth, off the film's composition, with solid C favoured; the precursor by itself deposits more if its residues can form Ni3C (which is unstable to its elements at 300 °C, and so stands for an impure film)", "400 °C": "unlimited growth, off the film's composition, with solid C favoured", "425 °C": "growth, off the film's composition; the deposit rises steeply with a longer dose of Ni(CH2CHCH2)Cp, to several layers; the precursor by itself deposits more if its residues can form Ni3C (which is unstable to its elements at 300 °C, and so stands for an impure film)", "450 °C": "growth, off the film's composition; a dose converts or removes nearly all of the main solid within reach, so the amounts may depend on that assumed depth; the deposit rises steeply with a longer dose of Ni(CH2CHCH2)Cp, to several layers", "475 °C": "self-limited growth, off the film's composition; a dose converts or removes nearly all of the main solid within reach, so the amounts may depend on that assumed depth", "500 to 525 °C": "unlimited growth, off the film's composition, with solid C favoured; a dose converts or removes nearly all of the main solid within reach, so the amounts may depend on that assumed depth", "550 to 625 °C": "unlimited growth, off the film's composition, with solid C favoured; a dose converts or removes nearly all of the main solid within reach, so the amounts may depend on that assumed depth; the precursor by itself deposits more if its residues can form Ni3C (which is unstable to its elements at 300 °C, and so stands for an impure film)", "650 °C": "unlimited growth, off the film's composition; a dose converts or removes nearly all of the main solid within reach, so the amounts may depend on that assumed depth; the precursor by itself deposits more if its residues can form Ni3C (which is unstable to its elements at 300 °C, and so stands for an impure film)"}, "°C": [100, 150, 200, 250, 300, 350, 400], "Ni in a cycle": [0.25, 0, 2.7, 3.0, 3.3, 4.9, 8.0], "Si in a cycle": [0.51, 0.0061, 5.4, 6.1, 6.7, 9.7, 16], "Ni from the precursor alone, with no sink for its carbon": [0, 0.015, 0.013, 0.082, 0.29, 1.2, 2.9], "the same if its residues can form solids": [0, 0.015, -0.031, 0.12, 1.7, 3.4], "Ni from the precursor alone, if its residues can form solids, and its carbon graphite, with no barrier": [0, 0.016, 0, 1.9, 11, 52, 160], "atoms a nm² in a cycle with longer doses of Ni(CH2CHCH2)Cp": {"100 °C": {"times as long": [1, 10, 100], "Ni": [0.25, 1.5], "Si": [0.51, 1.8, 2.1]}, "275 °C, where a longer dose's amounts are still changing": {"times as long": [1, 10, 100], "Ni": [3.0, 2.8, 2.0], "Si": [6.0, 5.6, 4.1]}, "350 °C": {"times as long": [1, 10, 100], "Ni": [4.9, 21, 50], "Si": [9.7, 42, 100]}}, "still_changing_in_the_last_cycle": "75 to 100 °C", "C left in broken ligands by its first dose": [16, 9.8, 5.8, 5.9, 5.3, 4.7, 2.5]}, "rev-vdW-DF2, if every adsorbate crowds every other": {"50 to 75 °C": "self-limited growth", "100 °C": "self-limited growth, off the film's composition", "125 °C": "self-limited growth, off the film's composition, with solid SiC favoured", "150 to 175 °C": "no growth of NiSi, with solid SiC favoured", "200 to 250 °C": "no growth of NiSi, with solid C favoured", "275 to 300 °C": "self-limited growth, off the film's composition, with solid C favoured", "325 to 375 °C": "no growth of NiSi, with solid SiC favoured", "400 °C": "no growth of NiSi, with solid SiC favoured; the precursor by itself deposits more if its residues can form Ni3C (which is unstable to its elements at 300 °C, and so stands for an impure film)", "425 to 500 °C": "no growth of NiSi, with solid C favoured; the precursor by itself deposits more if its residues can form Ni3C (which is unstable to its elements at 300 °C, and so stands for an impure film)", "525 to 650 °C": "no growth of NiSi; the precursor by itself deposits more if its residues can form Ni3C (which is unstable to its elements at 300 °C, and so stands for an impure film)"}}, "one_simulated_cycle": {"about": "Cycle 100 of rev-vdW-DF2's simulation at 275 °C, on each nm². Only the largest amounts are given.", "doses": [{"dose": "Ni(CH2CHCH2)Cp", "gases_given_off_less_taken_up": {"C2H2(g)": 0.26, "Ni(CH2CHCH2)Cp(g)": -0.17, "CpH(g)": 0.17, "H2(g)": 0.088}, "left_after_its_purge": {"Si*": 15, "CHCHCHC*": 4.1}, "change_in_solids": {"NiSi2(s)": 0.17}}, {"dose": "SiH4", "gases_given_off_less_taken_up": {"H2(g)": 0.69, "SiH4(g)": -0.35}, "left_after_its_purge": {"Si*": 16, "CHCHCHC*": 4.1}, "change_in_solids": {}}, {"dose": "H2", "gases_given_off_less_taken_up": {}, "left_after_its_purge": {"Si*": 16, "CHCHCHC*": 4.1}, "change_in_solids": {}}]}, "simulated_window_up_to_400_°C": {"rev-vdW-DF2": "none", "r²SCAN+rVV10": "none", "optB88-vdW": "50 °C", "RPBE": "none", "agreement": "The functionals disagree on whether there is one.", "rev-vdW-DF2, if every adsorbate crowds every other": "50 to 75 °C", "what the precursor's own deposition leaves of each window if its carbon can also become graphite with no barrier": {"optB88-vdW": "50 °C"}, "self-limited growth, without the window's other conditions": {"rev-vdW-DF2": "50 to 125, 275 and 350 to 400 °C", "r²SCAN+rVV10": "50 to 125, 225 and 300 to 350 °C", "optB88-vdW": "50 to 175 and 225 to 300 °C", "RPBE": "50 to 100 and 175 to 325 °C"}}}